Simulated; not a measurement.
{"formula": "ZnMnIrO6", "space_group": "P-31c", "property": "phonon spectrum", "method": {"name": "harmonic phonons by finite displacements in r²SCAN+U", "program": "The DFT code for the forces and phonopy 4.13 for the interpolation, with our own scripts for the force constants and sums", "known_error": "In our tests of r²SCAN on magnetic insulators, mostly with a U, the highest optical frequency at Γ, without any longitudinal shift, was typically 1% from the measured one and at worst 35% (17 crystals), and the entropy, which lacks the spins' part, up to 22% too low (4)."}, "notes": ["The force constants are from frozen waves at 6 distinct wavevectors, on a superlattice that is at least 9 Å across.", "Its magnetic state has less symmetry than its space group, as has any distortion that comes with it, which can split modes, and where it makes two kinds of one named point, the softer is listed.", "The LO–TO splitting is from Born charges and ε∞ found by perturbation theory with PBEsol+U, on the crystal as relaxed in PBEsol+U, with a U of 2.5 eV on Ir and 3.9 eV on Mn, so the longitudinal modes and the highest frequency are less sure than the rest.", "On a superlattice under 10 Å across the displacements may be off by 5% or more, since it has few of the long waves on which they rest.", "The sums over the modes are given whether or not the crystal survives to each temperature, and leave out anharmonicity, thermal expansion and the spins' part.", "An instability between the calculated wavevectors could be missed, as could a weak one to a uniform strain.", "The Debye temperature is that of a Debye spectrum with the same mean frequency, and can lie far from the usual one, which rests on the sound waves.", "The dispersion's lines are in the reciprocal axes of the conventional cell, and run from Γ up to the wave that doubles the primitive cell. A point with * is interpolated, which is least sure for the lowest branches, and can make a real mode imaginary. At ζ = 0 the longitudinal modes have their shift for that direction. On a superlattice under 10 Å across, a low mode with * can be off by half or more, as one was in our test of HfVGe. The moments make some equivalent directions unlike. Each line is only one of those, and its indices don't say which.", "The values leave out spin–orbit coupling.", "The remaining notes are on the crystal's structure and ground state.", "r²SCAN+U can choose the wrong magnetic order, or give one to a crystal that really has none."], "caution": "The crystal's structure or ground state is in some doubt; see the notes after the results.", "structure": {"cell": {"a": 4.955, "c": 8.821}, "sites": [["Zn", "2b", 0, 0, 0], ["Mn", "2c", "1/3", "2/3", 0.25], ["Ir", "2d", "2/3", "1/3", 0.25], ["O", "12i", 0.0053, 0.3554, 0.1331]], "relaxed_in": "r²SCAN+U (U = 1.7 eV on Mn)", "starting_structure": "a calculated one from the Alexandria database"}, "values": {"has_imaginary_modes": false, "highest_frequency_cm-1": 714, "optical_frequencies_at_gamma_cm-1": [76, 76, 121, 138, 139, 141, 164, 167, 178, 179, 202, 254, 255, 289, 291, 296, 320, 322, 323, 328, 336, 348, 351, 360, 372, 373, 403, 467, 469, 486, 487, 494, 504, 515, 521, 530, 542, 582, 589, 601, 604, 606, 614, 616, 623, 632, 650, 655, 696, 699, 713], "frequencies_at_zone_boundary_cm-1": {"A": [49, 49, 49, 49, 85, 85, 154, 154, 156, 156, 174, 174, 202, 202, 270, 270, 272, 272, 306, 306, 325, 325, 333, 333, 354, 354, 363, 363, 390, 390, 476, 476, 479, 479, 499, 499, 522, 522, 531, 531, 585, 585, 597, 597, 617, 617, 640, 640, 642, 642, 677, 677, 709, 709], "M": [90, 98, 105, 105, 123, 131, 137, 141, 149, 150, 164, 178, 191, 196, 250, 264, 270, 272, 282, 304, 307, 307, 317, 329, 330, 359, 364, 371, 400, 408, 486, 487, 512, 516, 528, 529, 530, 535, 545, 570, 576, 593, 597, 603, 608, 618, 628, 634, 654, 667, 676, 685, 694, 700], "L": [97, 97, 103, 103, 127, 128, 141, 141, 149, 149, 173, 174, 188, 189, 250, 257, 269, 277, 299, 300, 307, 309, 315, 317, 348, 349, 362, 365, 405, 406, 487, 488, 512, 516, 527, 528, 531, 532, 553, 554, 589, 592, 601, 604, 611, 621, 626, 639, 649, 650, 684, 688, 695, 696]}, "dispersion_cm-1": {"(ζ, 0, 0)": {"ζ = 0": [0, 0, 0, 76, 76, 121, 138, 139, 141, 166, 169, 178, 179, 202, 254, 255, 289, 291, 296, 320, 323, 328, 330, 336, 349, 356, 360, 372, 373, 403, 469, 486, 487, 494, 504, 515, 521, 528, 542, 567, 582, 589, 601, 604, 606, 615, 617, 623, 632, 650, 658, 696, 699, 712], "ζ = 1/4*": [54, 73, 93, 98, 114, 126, 139, 142, 151, 153, 157, 175, 177, 195, 256, 260, 273, 282, 285, 303, 312, 321, 330, 334, 348, 355, 360, 368, 399, 401, 475, 490, 505, 505, 521, 525, 528, 531, 538, 577, 581, 588, 592, 598, 607, 613, 624, 641, 648, 653, 661, 685, 693, 712], "ζ = 1/2": [90, 98, 105, 105, 123, 131, 137, 141, 149, 150, 164, 178, 191, 196, 250, 264, 270, 272, 282, 304, 307, 307, 317, 329, 330, 359, 364, 371, 400, 408, 486, 487, 512, 516, 528, 529, 530, 535, 545, 570, 576, 593, 597, 603, 608, 618, 628, 634, 654, 667, 676, 685, 694, 700]}, "(ζ, ζ, 0)": {"ζ = 0": [0, 0, 0, 76, 76, 121, 138, 139, 141, 165, 170, 178, 179, 202, 254, 255, 289, 291, 296, 320, 323, 327, 328, 336, 348, 358, 360, 372, 373, 403, 468, 486, 487, 494, 504, 515, 521, 525, 542, 572, 582, 589, 601, 604, 606, 614, 617, 623, 632, 652, 657, 696, 699, 712], "ζ = 1/3*": [105, 107, 119, 126, 129, 135, 140, 142, 146, 158, 166, 166, 192, 197, 240, 245, 250, 262, 303, 305, 315, 318, 326, 327, 348, 351, 354, 355, 403, 410, 484, 489, 510, 512, 528, 530, 532, 534, 543, 544, 580, 594, 605, 606, 609, 613, 629, 634, 670, 673, 682, 684, 686, 696], "ζ = 1/2": [90, 98, 105, 105, 123, 131, 137, 141, 149, 150, 164, 178, 191, 196, 250, 264, 270, 272, 282, 304, 307, 307, 317, 329, 330, 359, 364, 371, 400, 408, 486, 487, 512, 516, 528, 529, 530, 535, 545, 570, 576, 593, 597, 603, 608, 618, 628, 634, 654, 667, 676, 685, 694, 700]}, "(0, 0, ζ)": {"ζ = 0": [0, 0, 0, 76, 76, 121, 139, 140, 164, 167, 170, 179, 188, 202, 254, 255, 289, 291, 297, 320, 322, 323, 328, 336, 348, 351, 360, 372, 373, 403, 467, 469, 486, 487, 494, 505, 515, 521, 530, 543, 582, 589, 601, 606, 608, 616, 623, 632, 644, 650, 656, 696, 699, 712], "ζ = 1/4*": [25, 25, 47, 68, 68, 112, 144, 146, 162, 164, 172, 177, 193, 204, 258, 260, 283, 285, 300, 315, 323, 324, 330, 335, 350, 355, 359, 369, 379, 399, 470, 472, 483, 485, 496, 503, 517, 523, 528, 539, 583, 587, 599, 600, 614, 617, 630, 633, 647, 650, 659, 691, 703, 712], "ζ = 1/2": [49, 49, 49, 49, 85, 85, 154, 154, 156, 156, 174, 174, 202, 202, 270, 270, 272, 272, 306, 306, 325, 325, 333, 333, 354, 354, 363, 363, 390, 390, 476, 476, 479, 479, 499, 499, 522, 522, 531, 531, 585, 585, 597, 597, 617, 617, 640, 640, 642, 642, 677, 677, 709, 709]}}, "density_of_states": {"bin_width_cm-1": 40, "percent_of_modes": [0, 2, 6, 11, 7, 0, 6, 8, 9, 4, 2, 1, 7, 10, 6, 9, 7, 5]}, "mean_frequency_cm-1": 392, "mean_frequency_by_element_cm-1": {"Zn": 148, "Mn": 325, "Ir": 200, "O": 477}, "debye_temperature_of_the_mean_frequency_K": 753, "widest_gap_cm-1": 47, "branch_groups": [{"branches": 14, "range_cm-1": [0, 205], "kinetic_energy_percent": {"Zn": 41, "Ir": 32, "O": 15, "Mn": 12}}, {"branches": 16, "range_cm-1": [232, 420], "kinetic_energy_percent": {"O": 75, "Mn": 18}}, {"branches": 24, "range_cm-1": [467, 714], "kinetic_energy_percent": {"O": 92}}], "zero_point_energy_meV_per_atom": 73.0, "vibrational_free_energy_meV_per_atom": {"50 K": 73, "100 K": 72, "200 K": 64, "298 K": 50, "600 K": -29, "1000 K": -187}, "vibrational_entropy_J_per_K_mol_atoms": {"50 K": 0.9, "100 K": 3.9, "200 K": 10.8, "298 K": 17.2, "600 K": 31.8, "1000 K": 43.8}, "isochoric_heat_capacity_J_per_K_mol_atoms": {"50 K": 2.3, "100 K": 6.6, "200 K": 13.8, "298 K": 18.2, "600 K": 22.8, "1000 K": 24.1}, "isochoric_specific_heat_at_298_K_J_per_g_K": 0.401, "mean_on_site_force_constant_N_per_m": {"Zn": 92, "Mn": 417, "Ir": 728, "O": 238}, "rms_displacement_along_one_axis_at_298_K_Å": {"Zn": 0.081, "Mn": 0.06, "Ir": 0.055, "O": 0.073}, "rms_displacement_along_one_axis_at_0_K_Å": {"Zn": 0.043, "Mn": 0.035, "Ir": 0.026, "O": 0.052}, "rms_displacement_by_axis_at_298_K_Å": {"Zn": {"c": 0.082, "perpendicular to c": 0.081}, "Mn": {"c": 0.066, "perpendicular to c": 0.056}, "Ir": {"c": 0.061, "perpendicular to c": 0.051}, "O": {"c": 0.077, "perpendicular to c": 0.071}}}, "ground_state": {"method": "r²SCAN+U", "program": "dft", "energy_above_hull_meV_per_atom": 63, "magnetic_order": "antiferromagnetic", "kind_of_order_is_decided_in_this_method": false}, "notes_on_the_results": {"notes": ["The optical frequencies at Γ are without the shift of the longitudinal modes, which takes none above the highest.", "The zone's boundary is listed only where a wave doubles the cell. The softest mode there has 50% of its kinetic energy on Ir, 23% on O, 14% on Mn and 12% on Zn, and moves the atoms mostly perpendicular to c.", "The forces are those of its calculated antiferromagnetic order at 0 K.", "The remaining notes are on the crystal's structure and ground state.", "The magnetic order is undecided, since the states that were compared may fill their orbitals differently.", "The crystal has moments on Ir, which has no U, and in our tests on such compounds the gap in r²SCAN+U was typically a third of HSE06's.", "The ground state leaves out spin–orbit coupling, which is strong on Ir, and can change or remove the moments, and with them the order and any gap.", "A further run with spin–orbit coupling ended with markedly other moments than the ground state's, which may or may not be the coupling's doing."]}, "run_times": {"this_property": ["r²SCAN+U single point, 134 runs (spin-polarised): from 80 s (36 atoms, 168 k-points) to 16 min (72 atoms, 84 k-points) on 16 vCPUs (Intel Xeon), summing to 12 h.", "PBEsol+U single point, 6 runs (36 atoms, 24 k-points, spin-polarised): 37 to 69 s each on 4 vCPUs (Intel Xeon), summing to 5.7 min.", "PBEsol+U single point, 2 runs (36 atoms, spin-polarised): 27 s (108 k-points) and 39 s (128 k-points) on 16 vCPUs (Intel Xeon).", "PBEsol+U search for the lowest filling of the orbitals (36 atoms, 12 k-points, spin-polarised, light settings): 34 s on 4 vCPUs (Intel Xeon).", "PBEsol+U relaxation (36 atoms, 54 k-points, spin-polarised, 6 steps): 37 s on 16 vCPUs (Intel Xeon).", "PBEsol+U single point with band energies, 3 runs (36 atoms, 108 k-points, spin-polarised): from 33 s (bands at 20 k-points) to 3.4 min (bands at 131 k-points) on 16 vCPUs (Intel Xeon), summing to 5.1 min.", "PBEsol+U DFPT permittivity and Born charges with their ground state (36 atoms, 108 k-points, further k-points of its own for the field's response, spin-polarised): 6.2 min on 16 vCPUs (Intel Xeon).", "phonopy, phonon spectrum and thermal properties from given force constants (18 atoms): 11 s on 4 vCPUs (AMD EPYC).", "phonopy, phonon density of states from given force constants (18 atoms): 6 s on 4 vCPUs (AMD EPYC).", "phonopy, phonon dispersion from given force constants (18 atoms): 1 s on 4 vCPUs (AMD EPYC).", "Together these used 196 vCPU-hours."]}}